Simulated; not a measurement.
{"series": "F at the asymmetric 70° boundary (10 -6 -4 1)/(8 -6 -2 -9) of Ru (hcp)", "what_changes": "the coverage", "about": "These values are gathered from the members' own records, and the series may have further members that aren't given here. A pair of members is compared in the methods that have both. The methods disagree on it if two put it in opposite orders, each by more than any stated margin, and it's otherwise too close to tell if one is within that margin. Signs are counted likewise. A percentage is null where the mean size is within the margin. Agreement between methods doesn't show that they're right.", "quantities": [{"quantity": "the added specific resistance at 300 K, in fΩ m²", "methods_and_checks": ["Plane-wave DFT, of one flat boundary in a small repeat, which r²SCAN relaxed from learned potentials' proposals. Clean, it has about 0.76 fΩ m² in r²SCAN. A resistance is from the Landauer transmission, and leaves out the perfect crystals' ballistic one. We found no usable measurement of what a known amount of an impurity adds to a boundary's resistance. On elemental metals' clean boundaries this method missed its lab check, as in earlier studies, since real polycrystals resisted up to several times as much. These energies haven't been compared with measurements."], "members": [{"member": "1.99 per nm²", "note": "The host has changed its form, which the added resistance includes. With the guests taken out again, r²SCAN relaxes it to 2.70 eV a repeat above the clean form, where it has 0.87 fΩ m² against the clean form's 0.759.", "r²SCAN": 0.179, "PBEsol": 0.174, "LAK": 0.186}, {"member": "3.97 per nm²", "note": "The host has changed its form, which the added resistance includes. With the guests taken out again, r²SCAN relaxes it to 0.48 eV a repeat above the clean form, where it has 0.732 fΩ m² against the clean form's 0.759. Fewer than two of the independent searches ended on a form that r²SCAN puts within 0.03 J/m² of this one, so a lower one may well exist.", "r²SCAN": 0.162, "PBEsol": 0.154, "LAK": 0.167}, {"member": "7.94 per nm²", "note": "The host has changed its form, which the added resistance includes. With the guests taken out again, r²SCAN relaxes it to 3.31 eV a repeat above the clean form, where it has 0.875 fΩ m² against the clean form's 0.759. Fewer than two of the independent searches ended on a form that r²SCAN puts within 0.03 J/m² of this one, so a lower one may well exist.", "r²SCAN": 0.396, "PBEsol": 0.373, "LAK": 0.414}], "agreement": {"margin": 0.01, "all methods": {"on_each_member's_sign": {"agree": 3, "disagree": 0}, "on_each_pair's_order": {"agree": 3, "disagree": 0}}, "PBEsol against r²SCAN": {"on_each_member's_sign": {"agree": 3, "disagree": 0}, "on_each_pair's_order": {"agree": 3, "disagree": 0}, "mean_difference": -0.012, "mean_absolute_difference_as_percent_of_the_mean_size": 4.9, "mean_absolute_difference_in_changes_between_members_as_percent_of_their_mean_size": 7.7}, "LAK against r²SCAN": {"on_each_member's_sign": {"agree": 3, "disagree": 0}, "on_each_pair's_order": {"agree": 3, "disagree": 0}, "mean_difference": 0.01, "mean_absolute_difference_as_percent_of_the_mean_size": 4.1, "mean_absolute_difference_in_changes_between_members_as_percent_of_their_mean_size": 5.6}}}, {"quantity": "the segregation energy from the bulk, in eV for each guest, which favours the boundary if negative", "methods_and_checks": ["Plane-wave DFT, of one flat boundary in a small repeat, which r²SCAN relaxed from learned potentials' proposals. Clean, it has about 0.76 fΩ m² in r²SCAN. A resistance is from the Landauer transmission, and leaves out the perfect crystals' ballistic one. We found no usable measurement of what a known amount of an impurity adds to a boundary's resistance. On elemental metals' clean boundaries this method missed its lab check, as in earlier studies, since real polycrystals resisted up to several times as much. These energies haven't been compared with measurements."], "members": [{"member": "1.99 per nm²", "note": "The host has changed its form, which the added resistance includes. With the guests taken out again, r²SCAN relaxes it to 2.70 eV a repeat above the clean form, where it has 0.87 fΩ m² against the clean form's 0.759.", "r²SCAN": -3.1, "PBEsol": -3.1, "RPBE": -2.96}, {"member": "3.97 per nm²", "note": "The host has changed its form, which the added resistance includes. With the guests taken out again, r²SCAN relaxes it to 0.48 eV a repeat above the clean form, where it has 0.732 fΩ m² against the clean form's 0.759. Fewer than two of the independent searches ended on a form that r²SCAN puts within 0.03 J/m² of this one, so a lower one may well exist.", "r²SCAN": -3.39, "PBEsol": -3.46, "RPBE": -3.22}, {"member": "7.94 per nm²", "note": "The host has changed its form, which the added resistance includes. With the guests taken out again, r²SCAN relaxes it to 3.31 eV a repeat above the clean form, where it has 0.875 fΩ m² against the clean form's 0.759. Fewer than two of the independent searches ended on a form that r²SCAN puts within 0.03 J/m² of this one, so a lower one may well exist.", "r²SCAN": -3.63, "PBEsol": -3.71, "RPBE": -3.45}], "agreement": {"margin": 0.1, "all methods": {"on_each_member's_sign": {"agree": 3, "disagree": 0}, "on_each_pair's_order": {"agree": 3, "disagree": 0}}, "PBEsol against r²SCAN": {"on_each_member's_sign": {"agree": 3, "disagree": 0}, "on_each_pair's_order": {"agree": 3, "disagree": 0}, "mean_difference": -0.05, "mean_absolute_difference_as_percent_of_the_mean_size": 1.5, "mean_absolute_difference_in_changes_between_members_as_percent_of_their_mean_size": 15.1}, "RPBE against r²SCAN": {"on_each_member's_sign": {"agree": 3, "disagree": 0}, "on_each_pair's_order": {"agree": 3, "disagree": 0}, "mean_difference": 0.163, "mean_absolute_difference_as_percent_of_the_mean_size": 4.8, "mean_absolute_difference_in_changes_between_members_as_percent_of_their_mean_size": 7.5}}}]}